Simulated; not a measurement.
{"molecule": "Sc(NH2)(OEt)2", "what": "The cross section and rate for the ionisation of amidodiethoxoscandium by electrons, with its polarisability, in the gas", "formula": "C4H12NO2Sc", "ligands": {"NH2": "amido", "OEt": "ethoxo"}, "about": "Each species is calculated as one molecule in vacuum, in its lowest form found. Molecules are chosen to fill series, and some have never been made.", "series": ["The ions of M(NH2)(OEt)2, in the gas", "The ions of Sc(OEt)2X, in the gas", "The ions of Sc(NH2)X2, in the gas", "The ions of Sc(NH2)₃₋ₙ(OEt)ₙ, in the gas"], "method": {"structure": "The lowest form found of the neutral, a singlet, from starts that the learned potential OrbMol-v2 proposed. It was relaxed in ωB97X-D3(BJ), in PySCF.", "cross_section": "The binary-encounter-Bethe (BEB) model of Kim and Rudd (Phys. Rev. A 50, 3954), a formula with no fitted constant, on the binding and kinetic energies of Hartree–Fock orbitals from PySCF 2.15.1. Those are in def2-TZVP. The level with the largest share (100%) of the orbital that ωB97X-D3(BJ)'s ion lacks is moved to ωB97M-V's vertical ionisation energy, as is any that lies above that, and the others keep Hartree–Fock's energies, which are often too deep. The rates depend strongly on those levels, so they're rougher than the peak. It's the total over all the ions that a collision gives, but leaves out excitation followed by autoionisation. Orbitals of like energies are listed together. Atoms beyond Ne have that basis uncontracted, and SBKJC core potentials, after Huo and Kim (Chem. Phys. Lett. 319, 576). Ionisation from those cores is left out.", "on_G₀W₀'s_levels": "The same sum, on ωB97X-D3(BJ)'s orbitals in that basis, with their binding energies from PySCF's G₀W₀ (density-fitted, by analytic continuation), and with no level moved. Each estimates a band of the photoelectron spectrum, without spin–orbit coupling, though beyond about 20 eV a real band often breaks up into satellites. Levels that DFT puts deeper than 40 eV only keep DFT's energies, and are marked so. A level's make-up is Löwdin's, in the free atoms' orbitals.", "dipole_and_polarisability": "ωB97M-V without its VV10 term, in PySCF, with all electrons in x2c-TZVPPall and diffuse functions. The polarisability is the electronic part alone, from the dipole in small static fields."}, "checks_against_measurements": ["On 1 measured peak cross section of a transition metal's compound, BEB on Hartree–Fock's levels is off by 0.30 Å² (2.0%), but that is too few to judge. BEB on G₀W₀'s levels is off by 9.7%.", "The rates, and the cross sections away from the peak, aren't checked.", "On 23 measured first photoelectron bands of transition metals' compounds (mostly closed shells), G₀W₀ is off by a mean of 0.25 eV (2.6%) and at most 0.7 eV, which passes the limit of 5% that was set beforehand. Their deeper levels aren't checked.", "On 16 measured polarisabilities (of hydrides, halides, three metallocenes and OsO4), ωB97M-V is off by a mean of 0.31 Å³ (3.6%), which passes the limit of 6% that was set beforehand, as do its trends. It had no case like this one, so this counts as unchecked."], "vertical_ionisation_energy_eV": {"ωB97M-V": 8.9, "PBE0-D3(BJ)": 8.63, "r²SCAN-D4": 8.29, "B2GP-PLYP-D3(BJ)": 8.81, "CCSD(T)": 8.9}, "Hartree–Fock_orbitals_[binding_eV,kinetic_eV,electrons]": [[9.9, 37.5, 2, "moved to the ionisation energy"], [11.4, 49.2, 6], [11.4, 53.0, 2], [13.5, 44.1, 2], [14.0, 33.8, 6], [14.2, 31.3, 2], [15.4, 44.2, 4], [16.3, 34.7, 2], [16.5, 41.9, 2], [17.0, 41.7, 2], [17.1, 28.7, 4], [22.2, 40.3, 4], [26.9, 40.3, 4], [28.9, 50.0, 2], [34.9, 70.3, 4], [43.9, 56.4, 6], [71.3, 32.5, 2], [305.8, 436.0, 8], [421.6, 601.9, 2], [558.1, 794.4, 4]], "BEB_cross_section_Å²": {"10 eV": 0.175, "12 eV": 0.668, "15 eV": 2.28, "20 eV": 6.33, "30 eV": 12.5, "50 eV": 18.0, "70 eV": 19.6, "100 eV": 19.4, "200 eV": 15.9, "500 eV": 9.54, "1000 eV": 5.84}, "its_peak": {"eV": 81, "Å²": 19.7}, "BEB_rate_coefficient_for_Maxwellian_electrons_m³_per_s": {"kT = 2 eV": {"value": 4.2e-16, "with_the_methods'_highest_and_lowest_ionisation_energies": [4.2e-16, 5.3e-16]}, "kT = 3 eV": {"value": 3.4e-15, "with_the_methods'_highest_and_lowest_ionisation_energies": [3.4e-15, 3.9e-15]}, "kT = 5 eV": {"value": 2.3e-14, "with_the_methods'_highest_and_lowest_ionisation_energies": [2.3e-14, 2.4e-14]}, "kT = 10 eV": {"value": 1.3e-13, "with_the_methods'_highest_and_lowest_ionisation_energies": [1.3e-13, 1.3e-13]}}, "on_G₀W₀'s_levels": {"G₀W₀_levels_[binding_eV,kinetic_eV,electrons,make-up]": [[9.0, 39.5, 2, "87% N 2p"], [10.1, 54.5, 6, "65% O 2p"], [10.3, 51.2, 2, "57% O 2p, 20% H 1s"], [12.1, 46.5, 2, "68% N 2p"], [13.1, 34.0, 6, "47% C 2p, 35% H 1s"], [13.5, 32.4, 2, "49% C 2p, 36% H 1s"], [14.1, 43.9, 4, "52% C 2p, 30% O 2p"], [15.2, 42.0, 2, "36% C 2p, 29% O 2p"], [15.3, 35.8, 2, "54% N 2p, 30% H 1s"], [15.6, 42.7, 2, "37% C 2p, 37% O 2p"], [15.8, 27.9, 4, "58% C 2p, 24% H 1s"], [19.9, 41.7, 4, "31% H 1s, 30% C 2s"], [23.6, 41.9, 4, "50% C 2s, 27% H 1s"], [24.9, 50.8, 2, "61% N 2s, 30% H 1s"], [29.6, 69.8, 4, "60% O 2s"], [38.3, 55.9, 6, "96% Sc 3p"], [61.0, 32.1, 2, "97% Sc 3s", "DFT's"], [279.9, 435.5, 8, "99% C 1s", "DFT's"], [390.5, 601.4, 2, "100% N 1s", "DFT's"], [521.9, 793.8, 4, "100% O 1s", "DFT's"]], "BEB_cross_section_Å²": {"10 eV": 0.143, "12 eV": 1.14, "15 eV": 3.39, "20 eV": 8.24, "30 eV": 15.2, "50 eV": 21.1, "70 eV": 22.5, "100 eV": 22.2, "200 eV": 17.9, "500 eV": 10.7, "1000 eV": 6.51}, "its_peak": {"eV": 78, "Å²": 22.6}, "BEB_rate_coefficient_for_Maxwellian_electrons_m³_per_s": {"kT = 2 eV": 6.1e-16, "kT = 3 eV": 4.8e-15, "kT = 5 eV": 3e-14, "kT = 10 eV": 1.5e-13}, "agreement": "Its first level, at 9.03 eV, is 1% above ωB97M-V's vertical ionisation energy. Its peak is 15% above that on Hartree–Fock's levels, and its rate at kT = 3 eV is 40% above theirs."}, "in_ωB97M-V": {"dipole_moment_D": 0.78, "mean_polarisability_Å³": 15.8}, "atoms_in_ωB97X-D3(BJ)_Å": "Sc 0.000 0.000 0.000; N -1.711 -0.422 -0.948; H -1.938 -0.189 -1.907; H -2.510 -0.907 -0.558; C 3.386 1.946 -0.186; C 2.478 1.606 -1.362; O 1.333 0.918 -0.950; H 2.854 2.580 0.542; H 3.708 1.028 0.332; H 4.285 2.488 -0.523; H 2.181 2.535 -1.886; H 3.032 0.992 -2.097; C 2.049 -0.277 3.298; C 0.614 -0.750 3.100; O 0.168 -0.522 1.795; H 2.389 -0.458 4.331; H 2.132 0.802 3.089; H 2.728 -0.810 2.612; H -0.053 -0.229 3.813; H 0.540 -1.830 3.331", "run_times": ["ωB97X-D3(BJ) relaxations of a neutral species, with its vibrations, and its single points in four functionals and with spin–orbit coupling, and its ions at that structure, its Hartree–Fock orbitals and its dipole in small fields, in PySCF (20 atoms): 1,418 s on 8 vCPUs (AMD EPYC).", "ωB97X-D3(BJ) single points of a neutral and its cation, with the neutral's Hartree–Fock orbitals and G0W0 levels, in PySCF (20 atoms): 231 s on 8 vCPUs (Intel Xeon)."]}